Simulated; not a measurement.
{"formula": "CH3Cl3Te", "space_group": "P2_1/c", "property": "effective masses", "method": {"name": "r²SCAN+rVV10 without spin–orbit coupling or phonons, as the bare bands' conductivity masses, averaged over each edge's carriers at 300 K", "program": "The DFT code and BoltzTraP2 26.3.1", "known_error": "We have no test on bands as narrow as its holes', whose masses depend strongly on the functional, and whose real carriers often hop as small polarons, while in our tests the electrons' masses of 12 semiconductors were 8% off HSE06's."}, "notes": ["A carrier's mass is the harmonic mean over directions.", "The distance to the next band is the least at one k-point, among the states within 0.1 eV of the edge.", "Spin–orbit coupling on its heavy atoms can change the masses markedly.", "Coordinates of k are in the reciprocal axes of the conventional cell.", "The remaining notes are on the crystal's structure and ground state.", "The gap in r²SCAN+rVV10 is typically 20 to 30% too narrow, by our tests."], "structure": {"cell": {"a": 10.332, "b": 6.287, "c": 10.613, "beta": 121.32}, "sites": [["C", "4e", 0.2196, 0.0409, 0.0411], ["H", "4e", 0.1731, 0.582, 0.4567], ["H", "4e", 0.132, 0.1426, 0.0363], ["H", "4e", 0.3061, 0.1335, 0.037], ["Te", "4e", 0.3254, 0.6186, 0.7473], ["Cl", "4e", 0.1569, 0.0359, 0.3119], ["Cl", "4e", 0.1596, 0.5835, 0.1445], ["Cl", "4e", 0.4964, 0.2467, 0.3648]], "relaxed_in": "r²SCAN+rVV10", "starting_structure": "a measured one from the Crystallography Open Database"}, "values": {"electron_mass_mₑ": 1.3, "electron_masses_by_direction_mₑ": {"at 9° from a": 0.76, "along b": 1.4, "at 9° from the normal to the ab plane": 3.3}, "electron_density_of_states_mass_mₑ": 1.4, "effective_density_of_conduction_states_at_300_K_per_cm3": 4.3e+19, "conduction_bottom_at": "Γ", "distance_to_the_next_conduction_band_eV": 0.1, "hole_mass_mₑ": 3.2, "hole_masses_by_direction_mₑ": {"at 8° from the normal to the ab plane": 2.0, "along b": 3.9, "at 8° from a": 5.7}, "hole_density_of_states_mass_mₑ": 3.6, "effective_density_of_valence_states_at_300_K_per_cm3": 1.7e+20, "valence_top_at": "zone-boundary point k = (0.5, 0, 0)", "distance_to_the_next_valence_band_eV": 0.07}, "ground_state": {"method": "r²SCAN+rVV10", "program": "dft", "energy_above_hull_meV_per_atom": 8, "magnetic_order": "none"}, "run_times": {"this_property": ["r²SCAN+rVV10 single point with band energies, 5 runs (32 atoms, 24 k-points): from 15 s (bands at 33 k-points) to 55 s (bands at 320 k-points) on 16 vCPUs (AMD EPYC), summing to 3.1 min.", "BoltzTraP2, band interpolation and Boltzmann transport (32 atoms, 8 bands, 491 irreducible k-points): 4 s on 4 vCPUs (Intel Xeon).", "Together these used 50 vCPU-minutes."]}}